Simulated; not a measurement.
{"formula": "NaCuHfS3", "space_group": "P2_1/m", "property": "band gap", "method": {"name": "HSE06, without phonons or spin–orbit coupling, but for the values that name the coupling", "program": "dft", "known_error": "In our tests on nine compounds of Cu with an early transition metal, HSE06 was usually too wide, by 0.3 eV on average, and in two such oxides of Ag it was within 0.25."}, "notes": ["The change that spin–orbit coupling makes to the gap is from HSE06 made self-consistent with it.", "Coordinates of k are in the reciprocal axes of the conventional cell."], "values": {"band_gap_eV": 1.3, "gap_type": "indirect", "valence_top_at": "Γ", "conduction_bottom_at": "zone-boundary point k = (0, 0, 0.5)", "least_direct_gap_eV": 1.33, "least_direct_gap_at": "Γ", "band_gap_with_spin_orbit_eV": 1.3, "least_direct_gap_with_spin_orbit_eV": 1.33}, "measured": ["Measured on NaHfCuS3 (Pnma): band gap 1.5 eV (powder, diffuse reflectance)."], "structure": {"cell": {"a": 7.603, "b": 3.689, "c": 8.88, "beta": 106.89}, "sites": [["Na", "2e", 0.2314, 0.25, 0.2751], ["Cu", "2e", 0.0833, 0.25, 0.5954], ["Hf", "2e", 0.6876, 0.25, 0.1681], ["S", "2e", 0.0931, 0.25, 0.8547], ["S", "2e", 0.559, 0.25, 0.8568], ["S", "2e", 0.7565, 0.25, 0.4598]], "relaxed_in": "r²SCAN", "starting_structure": "a calculated one from the Alexandria database"}, "ground_state": {"method": "r²SCAN", "program": "dft", "energy_above_hull_meV_per_atom": 0, "band_gap_eV": 0.62, "band_gap_with_spin_orbit_eV": 0.62, "magnetic_order": "none"}, "run_times": {"this_property": ["HSE06 single point with band energies, 2 runs (12 atoms): 11 s (18 k-points, bands at 1 k-point) and 46 s (70 k-points, bands at 3 k-points) on 16 vCPUs (Intel Xeon).", "HSE06+SOC single point with band energies (12 atoms, 18 k-points, bands at 1 k-point): 2.2 min on 16 vCPUs (Intel Xeon).", "Together these used 50 vCPU-minutes."]}}